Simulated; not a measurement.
{"formula": "CaBi2S2F4", "space_group": "I4/mmm", "property": "lattice thermal conductivity", "of": {"temperature_K": 300}, "method": {"name": "harmonic phonons by finite displacements in r²SCAN", "program": "Our DFT code for the forces and phonopy 4.13 for the interpolation, with our own scripts for the force constants and sums", "known_error": "In our tests of r²SCAN, 11 of 136 crystals with a measured structure had an imaginary mode, and in 7 crystals whose lowest mode was at 20i to 73i cm⁻¹, VASP's lay within 9 cm⁻¹ of it."}, "notes": ["The vibrations are calculated without spin–orbit coupling, which can shift them with such heavy atoms.", "The remaining notes are on the crystal's structure and ground state.", "Without spin–orbit coupling, the gap in r²SCAN of a compound of Pb, Bi or Po can be far wider than the real one, as it is in PbTe and Bi₂Te₃.", "With spin–orbit coupling a gap in r²SCAN is usually too narrow, so it needn't be nearer the real one than the gap without."], "caution": "Some of these results are doubtful; see the notes after them.", "values": {"conductivity_W_per_m_K": null}, "structure": {"cell": {"a": 3.906, "c": 19.394}, "sites": [["Ca", "2a", 0, 0, 0], ["Bi", "4e", 0, 0, 0.3451], ["S", "4e", 0, 0, 0.1995], ["F", "8g", 0, 0.5, 0.0689]], "relaxed_in": "r²SCAN", "starting_structure": "a calculated one, made by putting other elements into a structure from the Materials Project or the Crystallography Open Database and relaxing it with the learned potential PET-OMat"}, "ground_state": {"method": "r²SCAN", "program": "our DFT code", "energy_above_hull_meV_per_atom": 22, "magnetic_order": "none"}, "notes_on_the_results": {"notes": ["No conductivity was calculated, since the Boltzmann equation needs every phonon to be real.", "There are imaginary modes at 5 of the 10 wavevectors that were calculated. The lowest calculated mode is 76i cm⁻¹ at Γ. It has 47% of its kinetic energy on S, 27% on Bi and 21% on F, and moves the atoms mostly perpendicular to c. S moves furthest. So the crystal would distort at 0 K, unless zero-point motion prevents it. Heat can make such a structure stable, which harmonic phonons can't show."]}, "run_times": {"this_property": ["Our DFT code, r²SCAN single point (9 atoms, 256 k-points): 13 s on 4 vCPUs (AMD EPYC).", "Our DFT code, r²SCAN single point, 55 runs: from 6 s (9 atoms, 256 k-points) to 49 s (36 atoms, 64 k-points) on 16 vCPUs (AMD EPYC), summing to 26 min.", "Our DFT code, r²SCAN DFPT permittivity and Born charges with their ground state (9 atoms, 100 k-points, 400-point k-mesh for the density and further k-points of its own for the field's response): 66 s on 4 vCPUs (AMD EPYC).", "phonopy, phonon spectrum and thermal properties from given force constants (9 atoms): 2 s on 4 vCPUs (AMD EPYC).", "phonopy, phonon density of states from given force constants (9 atoms): 2 s on 4 vCPUs (AMD EPYC).", "Together these used 6.9 vCPU-hours."]}}